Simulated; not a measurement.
{"formula": "LaVO4", "space_group": "P4/nbm", "property": "spin–orbit splittings at the band edges", "method": {"name": "r²SCAN with spin–orbit coupling", "program": "dft", "known_error": "In our tests on 11 semiconductors with no atom heavier than tellurium, r²SCAN's split-off energies were typically 5% under the measured ones (in Carrier and Wei, arXiv:cond-mat/0403409), while its gaps are usually too narrow, and its spin splittings have had only one test against measurement (Sakano et al., arXiv:1205.3005)."}, "notes": ["The bands, and so the gap, were made self-consistent with spin–orbit coupling, with no atom moved.", "The crystal has an inversion, which with time reversal keeps every level twofold, so no band's spins are split.", "The remaining notes are on the crystal's structure and ground state.", "In our tests on thirteen oxides of pentavalent V, the gap in r²SCAN was from 13% narrower than the measured one to 30% wider, and more often wider."], "caution": "The crystal's structure or ground state is in some doubt; see the notes after the results.", "structure": {"origin_choice": 2, "cell": {"a": 5.789, "c": 4.788}, "sites": [["La", "2a", 0.25, 0.25, 0], ["V", "2d", 0.75, 0.25, 0.5], ["O", "8m", 0.0877, 0.9123, 0.2705]], "relaxed_in": "r²SCAN", "starting_structure": "a guess, made by putting other elements into a known structure and scaling its cell"}, "values": {"r²SCAN_gap_without_the_coupling_eV": 2.93, "r²SCAN_gap_with_the_coupling_eV": 2.92, "valence_top_at": "Z", "conduction_bottom_at": "Γ", "valence_spin_splitting_meV": 0, "valence_spin_splitting_coefficient_α_eV_Å": 0, "conduction_spin_splitting_meV": 0, "conduction_spin_splitting_coefficient_α_eV_Å": 0}, "measured": ["Measured on LaVO4 (monoclinic monazite, P21/c): band gap 3.4 eV (powder, 300 K, diffuse reflectance).", "Measured on LaVO4 (P21/c): optical gap 3.4 eV (roughly, from a Tauc plot that assumes an indirect gap, at room temperature, by diffuse reflectance, on a polycrystal)."], "ground_state": {"method": "r²SCAN", "program": "dft", "energy_above_hull_meV_per_atom": 69, "magnetic_order": "none"}, "notes_on_the_results": {"notes": ["Without the coupling, neither edge is a threefold level that lies clear of the other bands, so no split-off energy is given.", "The remaining notes are on the crystal's structure and ground state.", "The crystal's relaxation began in space group P2/c with 12 atoms in the primitive cell, and ended within 0.03 Å of the higher symmetry of space group P4/nbm.", "The crystal lies 69 meV per atom above another structure of this formula, one from the Materials Project in space group I4_1/amd.", "Another structure of this formula, a measured one (COD 2300278) in space group P2_1/c, lies 59 meV per atom below the crystal."]}, "run_times": {"this_property": ["r²SCAN+SOC single point with band energies (12 atoms, 54 k-points, with a search for the band edges over many further k-points): 12 s on 16 vCPUs (AMD EPYC)."]}}